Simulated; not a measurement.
{"subject": "Diffusion of Li along the Σ5 (210)[001] symmetric tilt boundary of Cu (fcc)", "series": ["Solutes and the host's own atoms diffusing along the Σ5 (210)[001] symmetric tilt boundary of Cu (fcc), in which the moving element changes", "Diffusion of Li along grain boundaries of Cu (fcc), in which the boundary changes", "Diffusion of Li along the Σ5 (210)[001] symmetric tilt boundary of metals, in which the host changes"], "method": "Plane-wave PAW r²SCAN, at a cutoff of 450 eV, with no spin–orbit coupling, zero-point energy, tunnelling or entropy. The periodic cell has 180 sites and one defect, 8.8 Å from its images. Its size is fixed, as are the atoms at its second boundary, 12.3 Å away. The perfect crystal's cell has 108 sites, and meshes that are about as dense. A learned potential proposed the defect's forms and the hops between them, some of several atoms at once, within about 4.5 Å of the boundary. An optimiser of ours then relaxed on r²SCAN's forces the forms that might be lowest, and the forms and saddles of the lowest routes, aiming at 0.03 eV/Å, on 4 k-points and with a Gaussian smearing of 0.25 eV. Those runs had no spin. It passed by those of the host's hops that the potential, corrected by the case's DFT results, put about 0.3 eV or more under their route's top. Hops in which atoms pass from site to site in a ring round the cell were left out. Each relaxed hop was traced from end to end, in steps that move no atom by more than about 1 Å, so a short one may have no points but its ends and its top. No frequencies were calculated. Each energy is a single point on 27 k-points, with a search for lower electronic states, extrapolated from a smearing of 0.15 eV. There the program solves a few k-points and interpolates to the rest, and the search's trials take a coarser mesh. The other methods are such single points on r²SCAN's deciding structures, on 27 k-points, scaled to their own volume of Cu: PBEsol (360 eV, lengths × 0.9964) and RPBE (360 eV, lengths × 1.0269). Lengths, charges and moments are r²SCAN's. A route is a chain of hops that carries Li on without end, at least partly along the named direction, and its migration barrier is its highest point over that defect's lowest form. A guest and its vacancy or extra atom travel together, within about half the cell's width, so routes on which they part are left out. Each activation energy counts from the lowest state in its own cell, so where the boundary binds the mover it can have a higher one than the crystal and still carry more. An activation energy adds the cost of forming that defect from the lowest state of Li in the same cell, with the host's atoms taken from or given to the perfect crystal.", "known_errors": "In random cases without a gap, a second search, twice as hard and on another potential, changed the easiest direction's value by 0.03 eV on average (2% of the mean value), and by over 0.1 eV in 4 of 32, and the other direction's by 0.02 eV on average (1% of the mean value), and by over 0.1 eV in 3 of 32. In tests, mostly of metals' grain boundaries, a new search in a cell of about twice the area changed the easiest direction's value by 0.15 eV on average (8% of the mean value), and by over 0.1 eV in 7 of 12, and the other direction's by 0.13 eV on average (6% of the mean value), and by over 0.1 eV in 3 of 11. One ordered boundary or interface at 0 K isn't a real one, which is more disordered and has many routes.", "lab_check": "This sort missed its lab check, of activation energies in metals. Differences between guests in one metal were off by 0.41 eV, or 148% of their measured size. Differences between metals' self-diffusion were off by 0.50 eV, or 54% of their measured size. Most guests' measurements are of the triple product, which includes segregation, and were compared with the route's top over the guest in the perfect crystal. The median of three of our higher-energy boundaries stood for a polycrystal. Each was taken in its easiest direction, though a real polycrystal needs the harder ones too.", "clean_boundary": {"method": "r²SCAN", "crystal": "fcc", "sigma": 5, "disorientation_deg": 36.87, "energy_J_m2": 0.999, "excess_volume_A": 0.35, "work_of_separation_J_m2": 2.86, "roomiest_hole_radius_A": 2.02, "roomiest_hole_radius_in_the_bulk_A": 1.79, "repeat_in_coincidence_cells": 1, "found_by": "A search of 1,082 trials on interatomic potentials, ranked by the learned PET-MAD, varied the grains' slide, the boundary's number of atoms and its repeat, at the crystal's composition. r²SCAN relaxed the lowest candidates, and this is the lowest of those that ended soundly, or the simplest that ties with it."}, "in_the_perfect_crystal": [{"defect": "Li on a site", "searched": {"PET-MAD": {"starts": 5, "forms": 1}, "r²SCAN": {"forms": 1}}, "forms": [{"form": "A", "Li": {"neighbours_A": {"Cu": [2.54, 2.54, 2.54, 2.54, 2.54, 2.54, 2.54, 2.54, 2.54, 2.54, 2.54, 2.54]}, "next_atom_beyond_those_A": 3.56, "Voronoi_volume_A3": 11.6, "from_the_nearest_Cu_site_A": 0.0, "Bader_charge_e": 0.84}, "over_the_lowest_form_eV": {"r²SCAN": 0.0}}], "lowest_form_over_the_lowest_state_of_Li_here_eV": {"r²SCAN": 0.0, "PBEsol": 0.0, "RPBE": 0.0}}, {"defect": "Li in place of Cu, with one Cu vacancy", "searched": {"PET-MAD": {"starts": 20, "forms": 9, "paths": 26}, "r²SCAN": {"forms": 9, "paths": 2, "further_tops_looked_at": 8}}, "forms": [{"form": "A", "Li": {"neighbours_A": {"Cu": [2.5, 2.5, 2.5, 2.5, 2.53, 2.53, 2.59, 2.59, 2.59, 2.59, 2.65]}, "next_atom_beyond_those_A": 3.43, "Voronoi_volume_A3": 12.8, "from_the_nearest_Cu_site_A": 0.14, "Bader_charge_e": 0.84}, "emptiest_Cu_site_before_it_was_emptied": {"neighbours_A": {"Cu": [2.53, 2.53, 2.53, 2.53, 2.53, 2.53, 2.53, 2.53, 2.53, 2.53, 2.53, 2.53]}, "next_atom_beyond_those_A": 3.58, "Voronoi_volume_A3": 11.4}, "nearest_atom_to_that_site_now_A": 2.39, "Li_to_that_A": 2.39, "over_the_lowest_form_eV": {"r²SCAN": 0.0}}, {"form": "B", "Li": {"neighbours_A": {"Cu": [2.53, 2.53, 2.53, 2.53, 2.54, 2.54, 2.54, 2.54, 2.54, 2.54, 2.55, 2.56]}, "next_atom_beyond_those_A": 3.55, "Voronoi_volume_A3": 11.6, "from_the_nearest_Cu_site_A": 0.02, "Bader_charge_e": 0.84}, "emptiest_Cu_site_before_it_was_emptied": {"neighbours_A": {"Cu": [2.53, 2.53, 2.53, 2.53, 2.53, 2.53, 2.53, 2.53, 2.53, 2.53, 2.53, 2.53]}, "next_atom_beyond_those_A": 3.58, "Voronoi_volume_A3": 11.4}, "nearest_atom_to_that_site_now_A": 2.48, "Li_to_that_A": 5.04, "over_the_lowest_form_eV": {"r²SCAN": 0.02}}, {"form": "C", "Li": {"neighbours_A": {"Cu": [2.54, 2.54, 2.54, 2.54, 2.54, 2.54, 2.54, 2.54, 2.54, 2.54, 2.54, 2.54]}, "next_atom_beyond_those_A": 3.56, "Voronoi_volume_A3": 11.6, "from_the_nearest_Cu_site_A": 0.01, "Bader_charge_e": 0.84}, "emptiest_Cu_site_before_it_was_emptied": {"neighbours_A": {"Cu": [2.53, 2.53, 2.53, 2.53, 2.53, 2.53, 2.53, 2.53, 2.53, 2.53, 2.53, 2.53]}, "next_atom_beyond_those_A": 3.58, "Voronoi_volume_A3": 11.4}, "nearest_atom_to_that_site_now_A": 2.5, "Li_to_that_A": 6.19, "over_the_lowest_form_eV": {"r²SCAN": 0.04}}, {"form": "D", "Li": {"neighbours_A": {"Cu": [2.53, 2.53, 2.54, 2.54, 2.54, 2.54, 2.54, 2.54, 2.54, 2.55, 2.55, 2.55]}, "next_atom_beyond_those_A": 3.55, "Voronoi_volume_A3": 11.6, "from_the_nearest_Cu_site_A": 0.01, "Bader_charge_e": 0.84}, "emptiest_Cu_site_before_it_was_emptied": {"neighbours_A": {"Cu": [2.53, 2.53, 2.53, 2.53, 2.53, 2.53, 2.53, 2.53, 2.53, 2.53, 2.53, 2.53]}, "next_atom_beyond_those_A": 3.58, "Voronoi_volume_A3": 11.4}, "nearest_atom_to_that_site_now_A": 2.49, "Li_to_that_A": 4.37, "over_the_lowest_form_eV": {"r²SCAN": 0.04}}], "lowest_form_over_the_lowest_state_of_Li_here_eV": {"r²SCAN": 1.12, "PBEsol": 1.21, "RPBE": 0.97}, "main_hops": [{"hop": 1, "between_forms": ["A", "A"], "atoms_that_move_A": [["Li", 2.26]], "Li_at_the_top": {"neighbours_A": {"Cu": [2.33, 2.33, 2.33, 2.33, 2.76, 2.76, 2.77, 2.77]}, "next_atom_beyond_those_A": 3.29, "Voronoi_volume_A3": 14.5, "Bader_charge_e": 0.85}, "top_over_its_two_ends_eV": {"r²SCAN": [0.29, 0.29]}, "top_over_the_lowest_form_eV": {"r²SCAN": 0.29}}, {"hop": 2, "between_forms": ["A", "D"], "atoms_that_move_A": [["Cu", 2.46]], "Cu_at_the_top": {"neighbours_A": {"Cu": [2.33, 2.33, 2.33, 2.34, 2.7, 2.73, 2.73, 2.74]}, "next_atom_beyond_those_A": 3.2, "Voronoi_volume_A3": 14.3, "Bader_charge_e": 0.06}, "top_over_its_two_ends_eV": {"r²SCAN": [0.77, 0.73]}, "top_over_the_lowest_form_eV": {"r²SCAN": 0.77}}], "lowest_route_in_any_direction": {"hops_in_a_repeat": 7, "repeat_A": 2.53, "highest_hop": 2, "migration_barrier_eV": {"r²SCAN": 0.77, "PBEsol": 0.78, "RPBE": 0.66}}}, {"defect": "Li as an interstitial, or on a site beside an interstitial Cu atom", "not_calculated": "The learned potential put this defect's forms, and any routes that it found, over 1 eV above another's."}], "at_the_boundary": [{"defect": "Li on a site", "searched": {"PET-MAD": {"starts": 22, "forms": 6}, "r²SCAN": {"forms": 3}}, "forms": [{"form": "A", "Li": {"height_A": 1.43, "neighbours_A": {"Cu": [2.45, 2.46, 2.5, 2.58, 2.59, 2.64, 2.67, 2.67, 2.77, 2.77, 2.85]}, "next_atom_beyond_those_A": 3.1, "Voronoi_volume_A3": 13.4, "from_the_nearest_Cu_site_A": 0.28, "Bader_charge_e": 0.85}, "over_the_lowest_form_eV": {"r²SCAN": 0.0}}, {"form": "B", "Li": {"height_A": 0.0, "neighbours_A": {"Cu": [2.64, 2.64, 2.64, 2.65, 2.65, 2.65, 2.65, 2.66, 2.67, 2.67, 2.75, 2.75]}, "next_atom_beyond_those_A": 3.49, "Voronoi_volume_A3": 13.9, "from_the_nearest_Cu_site_A": 0.01, "Bader_charge_e": 0.85}, "over_the_lowest_form_eV": {"r²SCAN": 0.02}}], "lowest_form_over_the_lowest_state_of_Li_here_eV": {"r²SCAN": 0.03, "PBEsol": 0.02, "RPBE": 0.04}}, {"defect": "Li in place of Cu, with one Cu vacancy", "searched": {"PET-MAD": {"starts": 219, "forms": 180, "paths": 178}, "r²SCAN": {"forms": 11, "paths": 9, "further_tops_looked_at": 21}}, "forms": [{"form": "A", "Li": {"height_A": 0.0, "neighbours_A": {"Cu": [2.62, 2.62, 2.67, 2.8, 2.81, 2.82, 2.83, 2.86, 2.86, 3.11, 3.11, 3.11, 3.12, 3.33, 3.33]}, "next_atom_beyond_those_A": 3.72, "Voronoi_volume_A3": 16.1, "from_the_nearest_Cu_site_A": 1.13, "Bader_charge_e": 0.87}, "emptiest_Cu_site_before_it_was_emptied": {"height_A": 1.13, "neighbours_A": {"Cu": [2.27, 2.4, 2.44, 2.44, 2.45, 2.45, 2.47, 2.62, 2.62, 2.7]}, "next_atom_beyond_those_A": 3.44, "Voronoi_volume_A3": 11.8}, "nearest_atom_to_that_site_now_A": 1.14, "Li_to_that_A": 1.14, "over_the_lowest_form_eV": {"r²SCAN": 0.0}}, {"form": "B", "Li": {"height_A": 1.07, "neighbours_A": {"Cu": [2.21, 2.39, 2.46, 2.46, 2.46, 2.48, 2.52, 2.66, 2.67, 2.68]}, "next_atom_beyond_those_A": 3.42, "Voronoi_volume_A3": 12.0, "from_the_nearest_Cu_site_A": 0.1, "Bader_charge_e": 0.83}, "emptiest_Cu_site_before_it_was_emptied": {"height_A": 1.13, "neighbours_A": {"Cu": [2.27, 2.4, 2.44, 2.44, 2.45, 2.45, 2.47, 2.62, 2.62, 2.7]}, "next_atom_beyond_those_A": 3.44, "Voronoi_volume_A3": 11.8}, "nearest_atom_to_that_site_now_A": 1.67, "Li_to_that_A": 4.21, "over_the_lowest_form_eV": {"r²SCAN": 0.64}}, {"form": "C", "Li": {"height_A": 1.09, "neighbours_A": {"Cu": [2.22, 2.38, 2.43, 2.44, 2.48, 2.49, 2.53, 2.6, 2.64, 2.7]}, "next_atom_beyond_those_A": 3.37, "Voronoi_volume_A3": 11.8, "from_the_nearest_Cu_site_A": 0.12, "Bader_charge_e": 0.83}, "emptiest_Cu_site_before_it_was_emptied": {"height_A": 1.13, "neighbours_A": {"Cu": [2.27, 2.4, 2.44, 2.44, 2.45, 2.45, 2.47, 2.62, 2.62, 2.7]}, "next_atom_beyond_those_A": 3.44, "Voronoi_volume_A3": 11.8}, "nearest_atom_to_that_site_now_A": 1.68, "Li_to_that_A": 4.81, "over_the_lowest_form_eV": {"r²SCAN": 0.64}}, {"form": "D", "Li": {"height_A": 0.76, "neighbours_A": {"Cu": [2.3, 2.48, 2.5, 2.5, 2.54, 2.63, 2.66, 2.7, 2.74, 2.76]}, "next_atom_beyond_those_A": 3.06, "Voronoi_volume_A3": 13.1, "from_the_nearest_Cu_site_A": 0.45, "Bader_charge_e": 0.85}, "emptiest_Cu_site_before_it_was_emptied": {"height_A": 1.67, "neighbours_A": {"Cu": [2.45, 2.45, 2.47, 2.53, 2.53, 2.59, 2.6, 2.6, 2.6, 2.61, 2.61]}, "next_atom_beyond_those_A": 3.34, "Voronoi_volume_A3": 12.5}, "nearest_atom_to_that_site_now_A": 1.35, "Li_to_that_A": 3.52, "host_atoms_well_off_their_sites": 4, "over_the_lowest_form_eV": {"r²SCAN": 0.8}}], "lowest_form_over_the_lowest_state_of_Li_here_eV": {"r²SCAN": 0.0, "PBEsol": 0.0, "RPBE": 0.0}, "main_hops": [{"hop": 1, "between_forms": ["one that isn't listed", "one that isn't listed"], "atoms_that_move_A": [["Li", 2.43], ["Cu", 2.34]], "Li_at_the_top": {"height_A": 1.28, "neighbours_A": {"Cu": [2.29, 2.33, 2.39, 2.4, 2.41, 2.43, 2.54, 2.66, 2.72]}, "next_atom_beyond_those_A": 2.9, "Voronoi_volume_A3": 11.7, "Bader_charge_e": 0.83}, "top_over_the_lowest_form_eV": {"r²SCAN": 0.86}}, {"hop": 2, "between_forms": ["one that isn't listed", "one that isn't listed"], "atoms_that_move_A": [["Cu", 1.5], ["Cu", 1.16], ["Cu", 0.9]], "Cu_at_the_top": {"height_A": 1.18, "neighbours_A": {"Cu": [2.39, 2.42, 2.45, 2.46, 2.46, 2.72, 2.72, 2.78, 2.87], "Li": [2.51]}, "next_atom_beyond_those_A": 3.24, "Voronoi_volume_A3": 13.3, "Bader_charge_e": -0.05}, "top_over_the_lowest_form_eV": {"r²SCAN": 0.86}}, {"hop": 3, "between_forms": ["A", "C"], "atoms_that_move_A": [["Cu", 2.35], ["Cu", 2.19], ["Li", 1.09]], "Li_at_the_top": {"height_A": 0.66, "neighbours_A": {"Cu": [2.39, 2.49, 2.54, 2.57, 2.64, 2.66, 2.67, 2.68, 2.74, 2.77, 2.84, 2.92]}, "next_atom_beyond_those_A": 3.54, "Voronoi_volume_A3": 13.2, "Bader_charge_e": 0.85}, "top_over_its_two_ends_eV": {"r²SCAN": [0.87, 0.23]}, "top_over_the_lowest_form_eV": {"r²SCAN": 0.87}}, {"hop": 4, "between_forms": ["B", "D"], "atoms_that_move_A": [["Cu", 1.5], ["Cu", 1.09], ["Cu", 1.05], ["Cu", 0.8]], "Cu_at_the_top": {"height_A": 1.15, "neighbours_A": {"Cu": [2.36, 2.41, 2.42, 2.43, 2.47, 2.49, 2.67, 2.7, 2.79, 2.95]}, "next_atom_beyond_those_A": 3.32, "Voronoi_volume_A3": 13.1, "Bader_charge_e": 0.0}, "top_over_its_two_ends_eV": {"r²SCAN": [0.26, 0.1]}, "top_over_the_lowest_form_eV": {"r²SCAN": 0.9}}], "lowest_route_along_[001]": {"highest_hop": 4, "migration_barrier_eV": {"r²SCAN": 0.9, "PBEsol": 0.86, "RPBE": 0.75}}, "lowest_route_along_[1-20]": {"highest_hop": 4, "migration_barrier_eV": {"r²SCAN": 0.9, "PBEsol": 0.86, "RPBE": 0.75}}}, {"defect": "Li as an interstitial, or on a site beside an interstitial Cu atom", "searched": {"PET-MAD": {"starts": 141, "forms": 28, "paths": 357}, "r²SCAN": {"forms": 10, "paths": 9, "further_tops_looked_at": 14}}, "forms": [{"form": "A", "Li": {"height_A": 0.0, "neighbours_A": {"Cu": [2.63, 2.64, 2.64, 2.66, 2.66, 2.71, 2.71, 2.73, 2.73, 2.78, 2.78, 2.81, 2.81]}, "next_atom_beyond_those_A": 3.49, "Voronoi_volume_A3": 14.2, "from_the_nearest_Cu_site_A": 0.05, "Bader_charge_e": 0.86}, "Cu_atom_farthest_off_a_site": {"height_A": 0.0, "neighbours_A": {"Cu": [2.27, 2.27, 2.34, 2.34, 2.35, 2.35, 2.36, 2.55, 2.85, 2.86], "Li": [2.63]}, "next_atom_beyond_those_A": 3.62, "Voronoi_volume_A3": 10.5, "from_the_nearest_Cu_site_A": 2.0}, "Li_to_that_A": 2.63, "host_atoms_well_off_their_sites": 1, "over_the_lowest_form_eV": {"r²SCAN": 0.0}}, {"form": "B", "Li": {"height_A": 0.0, "neighbours_A": {"Cu": [2.61, 2.64, 2.64, 2.66, 2.66, 2.69, 2.69, 2.74, 2.74, 2.78, 2.78, 2.81, 2.81]}, "next_atom_beyond_those_A": 3.51, "Voronoi_volume_A3": 14.2, "from_the_nearest_Cu_site_A": 0.06, "Bader_charge_e": 0.86}, "Cu_atom_farthest_off_a_site": {"height_A": 0.0, "neighbours_A": {"Cu": [2.27, 2.27, 2.34, 2.34, 2.35, 2.35, 2.36, 2.56, 2.86, 2.87], "Li": [2.61]}, "next_atom_beyond_those_A": 3.61, "Voronoi_volume_A3": 10.5, "from_the_nearest_Cu_site_A": 1.99}, "Li_to_that_A": 2.61, "host_atoms_well_off_their_sites": 1, "over_the_lowest_form_eV": {"r²SCAN": 0.01}}, {"form": "C", "Li": {"height_A": 1.44, "neighbours_A": {"Cu": [2.46, 2.47, 2.5, 2.58, 2.58, 2.61, 2.68, 2.7, 2.75, 2.78, 2.84]}, "next_atom_beyond_those_A": 3.12, "Voronoi_volume_A3": 13.4, "from_the_nearest_Cu_site_A": 0.28, "Bader_charge_e": 0.85}, "Cu_atom_farthest_off_a_site": {"height_A": 0.01, "neighbours_A": {"Cu": [2.26, 2.26, 2.35, 2.35, 2.35, 2.35, 2.37, 2.55, 2.57, 2.89, 2.91]}, "next_atom_beyond_those_A": 3.44, "Voronoi_volume_A3": 10.5, "from_the_nearest_Cu_site_A": 1.95}, "Li_to_that_A": 3.89, "host_atoms_well_off_their_sites": 1, "over_the_lowest_form_eV": {"r²SCAN": 0.1}}, {"form": "D", "Li": {"height_A": 0.0, "neighbours_A": {"Cu": [2.19, 2.19, 2.32, 2.32, 2.32, 2.32, 2.37, 2.53, 2.53]}, "next_atom_beyond_those_A": 2.93, "Voronoi_volume_A3": 10.0, "from_the_nearest_Cu_site_A": 1.93, "Bader_charge_e": 0.81}, "over_the_lowest_form_eV": {"r²SCAN": 0.22}}, {"form": "E", "Li": {"height_A": 1.12, "neighbours_A": {"Cu": [2.32, 2.34, 2.34, 2.39, 2.45, 2.5, 2.55, 2.61, 2.7, 2.8, 2.94]}, "next_atom_beyond_those_A": 3.28, "Voronoi_volume_A3": 11.9, "from_the_nearest_Cu_site_A": 0.25, "Bader_charge_e": 0.83}, "Cu_atom_farthest_off_a_site": {"height_A": 0.04, "neighbours_A": {"Cu": [2.25, 2.27, 2.33, 2.35, 2.37, 2.37, 2.56, 2.58, 2.8], "Li": [2.34]}, "next_atom_beyond_those_A": 2.95, "Voronoi_volume_A3": 10.4, "from_the_nearest_Cu_site_A": 1.94}, "Li_to_that_A": 2.34, "host_atoms_well_off_their_sites": 1, "over_the_lowest_form_eV": {"r²SCAN": 0.25}}, {"form": "F", "Li": {"height_A": 1.12, "neighbours_A": {"Cu": [2.31, 2.33, 2.35, 2.39, 2.45, 2.49, 2.55, 2.61, 2.7, 2.79, 2.94]}, "next_atom_beyond_those_A": 3.32, "Voronoi_volume_A3": 11.9, "from_the_nearest_Cu_site_A": 0.23, "Bader_charge_e": 0.83}, "Cu_atom_farthest_off_a_site": {"height_A": 0.04, "neighbours_A": {"Cu": [2.25, 2.27, 2.34, 2.35, 2.37, 2.37, 2.56, 2.57, 2.8], "Li": [2.33]}, "next_atom_beyond_those_A": 2.95, "Voronoi_volume_A3": 10.4, "from_the_nearest_Cu_site_A": 1.94}, "Li_to_that_A": 2.33, "host_atoms_well_off_their_sites": 1, "over_the_lowest_form_eV": {"r²SCAN": 0.25}}, {"form": "G", "Li": {"height_A": 1.38, "neighbours_A": {"Cu": [2.24, 2.26, 2.31, 2.32, 2.33, 2.36, 2.54, 2.57, 2.7, 2.71]}, "next_atom_beyond_those_A": 3.09, "Voronoi_volume_A3": 10.8, "from_the_nearest_Cu_site_A": 0.5, "Bader_charge_e": 0.82}, "Cu_atom_farthest_off_a_site": {"height_A": 0.3, "neighbours_A": {"Li": [2.26], "Cu": [2.28, 2.35, 2.43, 2.47, 2.49, 2.5, 2.54, 2.65]}, "next_atom_beyond_those_A": 3.0, "Voronoi_volume_A3": 11.6, "from_the_nearest_Cu_site_A": 1.58}, "Li_to_that_A": 2.26, "host_atoms_well_off_their_sites": 2, "over_the_lowest_form_eV": {"r²SCAN": 0.74}}], "lowest_form_over_the_lowest_state_of_Li_here_eV": {"r²SCAN": 0.23, "PBEsol": 0.25, "RPBE": 0.22}, "main_hops": [{"hop": 1, "between_forms": ["D", "F"], "atoms_that_move_A": [["Cu", 2.09], ["Li", 2.02]], "Li_at_the_top": {"height_A": 0.31, "neighbours_A": {"Cu": [2.2, 2.27, 2.35, 2.42, 2.42, 2.45, 2.51, 2.58, 2.64]}, "next_atom_beyond_those_A": 2.92, "Voronoi_volume_A3": 11.3, "Bader_charge_e": 0.83}, "top_over_its_two_ends_eV": {"r²SCAN": [0.46, 0.42]}, "top_over_the_lowest_form_eV": {"r²SCAN": 0.68}}, {"hop": 2, "between_forms": ["D", "E"], "atoms_that_move_A": [["Cu", 2.08], ["Li", 2.02]], "Li_at_the_top": {"height_A": 0.32, "neighbours_A": {"Cu": [2.19, 2.27, 2.34, 2.42, 2.43, 2.45, 2.51, 2.56, 2.66]}, "next_atom_beyond_those_A": 2.91, "Voronoi_volume_A3": 11.3, "Bader_charge_e": 0.83}, "top_over_its_two_ends_eV": {"r²SCAN": [0.46, 0.43]}, "top_over_the_lowest_form_eV": {"r²SCAN": 0.68}}, {"hop": 3, "between_forms": ["G", "E"], "atoms_that_move_A": [["Cu", 1.36]], "Cu_at_the_top": {"height_A": 0.42, "neighbours_A": {"Li": [2.24], "Cu": [2.28, 2.36, 2.45, 2.49, 2.52, 2.52, 2.53]}, "next_atom_beyond_those_A": 2.82, "Voronoi_volume_A3": 11.8, "Bader_charge_e": -0.13}, "top": "Its higher end, as no barrier was found between the two.", "top_over_its_two_ends_eV": {"r²SCAN": [0.0, 0.49]}, "top_over_the_lowest_form_eV": {"r²SCAN": 0.74}}, {"hop": 4, "between_forms": ["G", "F"], "atoms_that_move_A": [["Cu", 1.56]], "Cu_at_the_top": {"height_A": 0.35, "neighbours_A": {"Li": [2.25], "Cu": [2.27, 2.36, 2.47, 2.48, 2.5, 2.5, 2.54, 2.74]}, "next_atom_beyond_those_A": 2.92, "Voronoi_volume_A3": 11.7, "Bader_charge_e": -0.13}, "top_over_its_two_ends_eV": {"r²SCAN": [0.0, 0.49]}, "top_over_the_lowest_form_eV": {"r²SCAN": 0.75}}, {"hop": 5, "between_forms": ["D", "one that isn't listed"], "atoms_that_move_A": [["Li", 2.38], ["Cu", 2.17]], "Li_at_the_top": {"height_A": 0.0, "neighbours_A": {"Cu": [2.18, 2.19, 2.31, 2.37, 2.37, 2.59, 2.74, 2.74]}, "next_atom_beyond_those_A": 3.09, "Voronoi_volume_A3": 12.1, "Bader_charge_e": 0.83}, "top_over_the_lowest_form_eV": {"r²SCAN": 0.76}}, {"hop": 6, "between_forms": ["one that isn't listed", "A"], "atoms_that_move_A": [["Cu", 2.41], ["Cu", 2.23]], "Cu_at_the_top": {"height_A": 0.0, "neighbours_A": {"Cu": [2.24, 2.24, 2.29, 2.4, 2.4, 2.65, 2.65], "Li": [2.62]}, "next_atom_beyond_those_A": 3.11, "Voronoi_volume_A3": 12.4, "Bader_charge_e": -0.05}, "top_over_the_lowest_form_eV": {"r²SCAN": 0.83}}, {"hop": 7, "between_forms": ["B", "D"], "atoms_that_move_A": [["Cu", 2.49], ["Li", 2.22]], "Li_at_the_top": {"height_A": 0.0, "neighbours_A": {"Cu": [2.22, 2.25, 2.25, 2.4, 2.4, 2.59, 2.59, 2.61, 2.61]}, "next_atom_beyond_those_A": 3.03, "Voronoi_volume_A3": 11.6, "Bader_charge_e": 0.83}, "top_over_its_two_ends_eV": {"r²SCAN": [0.84, 0.64]}, "top_over_the_lowest_form_eV": {"r²SCAN": 0.86}}], "lowest_route_along_[001]": {"hops_in_a_repeat": 4, "repeat_A": {"[001]": 3.58, "[1-20]": 0.0}, "highest_hop": 4, "migration_barrier_eV": {"r²SCAN": 0.75, "PBEsol": 0.69, "RPBE": 0.66}}, "lowest_route_along_[1-20]": {"hops_in_a_repeat": 5, "repeat_A": {"[001]": 1.79, "[1-20]": 4.0}, "highest_hop": 7, "migration_barrier_eV": {"r²SCAN": 0.86, "PBEsol": 0.84, "RPBE": 0.75}}}], "result": {"in the perfect crystal": {"carried_in_r²SCAN_by": "Li in place of Cu, with one Cu vacancy", "activation_energy_eV": {"r²SCAN": 1.89, "PBEsol": 2.0, "RPBE": 1.63}}, "along [001]": {"carried_in_r²SCAN_by": "Li in place of Cu, with one Cu vacancy", "activation_energy_eV": {"r²SCAN": 0.9, "PBEsol": 0.86, "RPBE": 0.75}}, "along [1-20]": {"carried_in_r²SCAN_by": "Li in place of Cu, with one Cu vacancy", "activation_energy_eV": {"r²SCAN": 0.9, "PBEsol": 0.86, "RPBE": 0.75}}, "segregation_energy_eV_negative_if_bound": {"r²SCAN": -0.25, "PBEsol": -0.23, "RPBE": -0.22}, "easiest_top_over_the_lowest_state_in_the_perfect_crystal_eV": {"r²SCAN": 0.65, "PBEsol": 0.63, "RPBE": 0.53}, "easiest_direction_less_the_perfect_crystal_eV": {"r²SCAN": -0.99, "PBEsol": -1.14, "RPBE": -0.88}, "agreement": "The methods agree on the sign. In r²SCAN, PBEsol and RPBE the activation energy is lower along the boundary. They span 0.26 eV, or 23% of the largest.", "with_the_segregation_energy_counted": {"about": "That difference plus the segregation energy is the change in the activation energy of the flux of Li, while it's dilute and in equilibrium with the perfect crystal. A strongly bound one soon fills its sites, and then gains less.", "easiest_direction_less_the_perfect_crystal_eV": {"r²SCAN": -1.23, "PBEsol": -1.36, "RPBE": -1.1}, "agreement": "The methods agree on the sign. In r²SCAN, PBEsol and RPBE that flux has a lower activation energy along the boundary. They span 0.26 eV, or 19% of the largest."}, "log10_rates": {"about": "The common logarithm of (kT/h) exp(−E/kT), per second, with that activation energy as E. The prefactor is assumed, and entropies and correlation are left out, so it may be off by a few powers of ten.", "at_100_C": {"easiest direction": {"r²SCAN": 0.7, "PBEsol": 1.3, "RPBE": 2.8, "spread": 2.1}, "perfect crystal": {"r²SCAN": -12.6, "PBEsol": -14.1, "RPBE": -9.1, "spread": 5.0}}, "at_400_C": {"easiest direction": {"r²SCAN": 6.4, "PBEsol": 6.7, "RPBE": 7.5, "spread": 1.1}, "perfect crystal": {"r²SCAN": -1.0, "PBEsol": -1.8, "RPBE": 0.9, "spread": 2.7}}}}, "structures": {"of": "Li in place of Cu, with one Cu vacancy, at the boundary, relaxed in r²SCAN", "cell_A": [[10.727, 0.0, 0.0], [3.5757, 7.9954, 0.0], [0.0, 0.0, 24.6857]], "boundary_at_z_A": 12.34, "symbols": "Cu Cu Cu Cu Cu Cu Cu Cu Cu Cu Cu Cu Cu Cu Cu Cu Cu Cu Cu Cu Cu Cu Cu Cu Cu Cu Cu Cu Cu Cu Cu Cu Cu Cu Cu Cu Cu Cu Cu Cu Cu Cu Cu Cu Cu Cu Cu Cu Cu Cu Cu Cu Cu Cu Cu Cu Cu Cu Cu Cu Cu Cu Cu Cu Cu Cu Cu Cu Cu Cu Cu Cu Cu Cu Cu Cu Cu Cu Cu Cu Cu Cu Cu Cu Cu Cu Cu Cu Cu Cu Cu Cu Cu Cu Cu Cu Cu Cu Cu Cu Cu Cu Cu Cu Cu Cu Cu Cu Cu Cu Cu Cu Cu Cu Cu Cu Cu Cu Cu Cu Cu Cu Cu Cu Cu Cu Cu Cu Cu Cu Cu Cu Cu Cu Cu Cu Cu Cu Cu Cu Cu Cu Cu Cu Cu Cu Cu Cu Cu Cu Cu Cu Cu Cu Cu Cu Cu Cu Cu Cu Cu Cu Cu Cu Cu Cu Cu Cu Cu Cu Cu Cu Cu Cu Cu Cu Cu Cu Li", "lowest_form_A": [[-0.89, 3.9, 0.0], [0.89, 2.36, 1.13], [2.68, 0.77, 1.67], [2.68, 0.77, 23.01], [0.89, 2.36, 23.55], [2.68, 3.9, 0.0], [4.47, 2.36, 1.13], [6.26, 0.77, 1.67], [6.26, 0.77, 23.01], [4.47, 2.36, 23.55], [0.89, 7.9, 0.0], [2.68, 6.36, 1.13], [4.47, 4.77, 1.67], [4.47, 4.77, 23.01], [2.68, 6.36, 23.55], [6.26, 3.9, 0.0], [8.04, 2.36, 1.13], [9.83, 0.77, 1.67], [9.83, 0.77, 23.01], [8.04, 2.36, 23.55], [4.47, 7.9, 0.0], [6.26, 6.36, 1.13], [8.04, 4.77, 1.67], [8.04, 4.77, 23.01], [6.26, 6.36, 23.55], [8.04, 7.9, 0.0], [9.83, 6.36, 1.13], [11.62, 4.77, 1.67], [11.62, 4.77, 23.01], [9.83, 6.36, 23.55], [-0.89, 3.21, 2.57], [0.89, 1.57, 3.41], [0.89, 3.99, 4.18], [-0.89, 2.4, 5.0], [0.89, 0.8, 5.8], [0.89, 3.2, 6.61], [2.65, 1.6, 7.42], [0.9, 0.0, 8.23], [0.89, 2.4, 9.09], [2.6, 0.8, 9.88], [-0.84, 3.21, 10.75], [2.86, -0.08, 12.34], [0.89, 2.4, 15.59], [-0.84, 3.21, 13.93], [2.61, 0.8, 14.8], [0.9, 0.0, 16.45], [2.65, 1.6, 17.26], [0.89, 3.2, 18.08], [0.89, 0.8, 18.89], [-0.89, 2.4, 19.69], [0.89, 3.99, 20.51], [0.89, 1.57, 21.28], [-0.89, 3.21, 22.11], [2.68, 3.21, 2.57], [4.47, 1.58, 3.41], [4.47, 3.99, 4.17], [2.67, 2.4, 4.99], [4.46, 0.8, 5.8], [4.45, 3.2, 6.58], [6.26, 1.6, 7.39], [4.44, 0.02, 8.19], [4.44, 2.42, 8.96], [6.25, 0.8, 9.78], [2.62, 3.21, 10.76], [4.45, 1.63, 11.21], [6.24, 0.08, 12.34], [4.45, 1.63, 13.47], [2.62, 3.21, 13.93], [6.25, 0.8, 14.9], [4.44, 2.42, 15.72], [4.44, 0.02, 16.49], [6.25, 1.6, 17.29], [4.45, 3.2, 18.1], [4.46, 0.8, 18.89], [2.67, 2.4, 19.69], [4.47, 3.99, 20.51], [4.47, 1.57, 21.27], [2.68, 3.21, 22.12], [0.89, 7.21, 2.57], [2.68, 5.57, 3.41], [2.68, 7.99, 4.16], [0.9, 6.4, 4.98], [2.68, 4.79, 5.8], [2.69, 7.2, 6.57], [4.46, 5.59, 7.39], [2.66, 4.0, 8.23], [2.7, 6.44, 8.96], [4.47, 4.77, 9.79], [0.86, 7.21, 10.62], [2.7, 5.64, 11.2], [4.47, 4.07, 12.34], [2.7, 5.64, 13.48], [0.86, 7.21, 14.06], [4.47, 4.77, 14.89], [2.7, 6.44, 15.73], [2.66, 4.0, 16.46], [4.46, 5.59, 17.3], [2.69, 7.2, 18.11], [2.68, 4.79, 18.88], [0.9, 6.4, 19.71], [2.68, 7.99, 20.52], [2.68, 5.57, 21.27], [0.89, 7.21, 22.12], [6.26, 3.21, 2.57], [8.05, 1.58, 3.41], [8.05, 3.99, 4.18], [6.26, 2.4, 4.99], [8.06, 0.8, 5.8], [8.06, 3.2, 6.59], [9.86, 1.6, 7.43], [8.07, 0.02, 8.2], [8.07, 2.41, 8.96], [9.91, 0.79, 9.9], [6.26, 3.2, 10.67], [8.06, 1.62, 11.21], [9.67, -0.06, 12.34], [8.06, 1.62, 13.47], [6.26, 3.2, 14.01], [9.91, 0.79, 14.79], [8.07, 2.41, 15.72], [8.07, 0.02, 16.48], [9.86, 1.6, 17.26], [8.06, 3.2, 18.1], [8.06, 0.8, 18.88], [6.26, 2.4, 19.7], [8.05, 3.99, 20.51], [8.05, 1.58, 21.27], [6.26, 3.21, 22.11], [4.47, 7.2, 2.57], [6.26, 5.57, 3.41], [6.25, 7.99, 4.16], [4.47, 6.39, 4.98], [6.26, 4.79, 5.8], [6.24, 7.2, 6.57], [8.04, 5.6, 7.39], [6.25, 3.99, 8.2], [6.24, 6.42, 8.95], [8.05, 4.76, 9.78], [4.49, 7.24, 10.8], [6.27, 5.6, 11.21], [8.05, 4.06, 12.34], [6.27, 5.6, 13.48], [4.49, 7.24, 13.88], [8.05, 4.76, 14.91], [6.24, 6.43, 15.73], [6.25, 3.99, 16.48], [8.04, 5.6, 17.3], [6.25, 7.2, 18.11], [6.25, 4.79, 18.89], [4.47, 6.39, 19.71], [6.25, 7.99, 20.52], [6.26, 5.57, 21.27], [4.47, 7.2, 22.12], [8.05, 7.21, 2.57], [9.83, 5.57, 3.41], [9.83, 8.0, 4.17], [8.04, 6.4, 4.98], [9.84, 4.8, 5.81], [9.83, 7.21, 6.57], [11.63, 5.61, 7.39], [9.85, 3.99, 8.22], [9.83, 6.43, 8.92], [11.61, 4.79, 9.8], [8.05, 7.21, 10.59], [9.79, 5.65, 11.2], [11.6, 4.33, 12.34], [9.79, 5.65, 13.48], [8.05, 7.22, 14.09], [11.61, 4.79, 14.88], [9.83, 6.43, 15.76], [9.85, 3.99, 16.47], [11.63, 5.61, 17.3], [9.83, 7.21, 18.12], [9.84, 4.8, 18.88], [8.04, 6.4, 19.7], [9.83, 8.0, 20.52], [9.84, 5.57, 21.27], [8.05, 7.21, 22.12], [0.9, 1.66, 12.34]], "top_of_the_easiest_route_A": [[-0.89, 3.9, 0.0], [0.89, 2.36, 1.13], [2.68, 0.77, 1.67], [2.68, 0.77, 23.01], [0.89, 2.36, 23.55], [2.68, 3.9, 0.0], [4.47, 2.36, 1.13], [6.26, 0.77, 1.67], [6.26, 0.77, 23.01], [4.47, 2.36, 23.55], [0.89, 7.9, 0.0], [2.68, 6.36, 1.13], [4.47, 4.77, 1.67], [4.47, 4.77, 23.01], [2.68, 6.36, 23.55], [6.26, 3.9, 0.0], [8.04, 2.36, 1.13], [9.83, 0.77, 1.67], [9.83, 0.77, 23.01], [8.04, 2.36, 23.55], [4.47, 7.9, 0.0], [6.26, 6.36, 1.13], [8.04, 4.77, 1.67], [8.04, 4.77, 23.01], [6.26, 6.36, 23.55], [8.04, 7.9, 0.0], [9.83, 6.36, 1.13], [11.62, 4.77, 1.67], [11.62, 4.77, 23.01], [9.83, 6.36, 23.55], [-0.9, 3.23, 2.57], [0.89, 1.61, 3.42], [0.89, 4.04, 4.18], [-0.9, 2.45, 5.0], [0.89, 0.87, 5.82], [0.88, 3.28, 6.6], [2.67, 1.7, 7.42], [0.88, 0.13, 8.24], [0.88, 2.53, 9.04], [2.7, 0.9, 9.83], [-0.9, 3.4, 10.85], [2.67, 0.05, 12.39], [0.59, 1.84, 13.59], [-1.8, 2.44, 13.49], [2.58, 0.73, 14.89], [0.9, 2.31, 15.84], [0.85, -0.09, 16.5], [2.73, 1.47, 17.29], [0.88, 3.11, 18.13], [0.89, 0.72, 18.88], [-0.91, 2.32, 19.7], [0.89, 3.94, 20.52], [0.9, 1.54, 21.27], [-0.89, 3.18, 22.12], [2.68, 3.23, 2.57], [4.47, 1.61, 3.42], [4.47, 4.04, 4.18], [2.68, 2.46, 5.0], [4.47, 0.88, 5.82], [4.46, 3.29, 6.6], [6.26, 1.71, 7.42], [4.49, 0.11, 8.23], [4.46, 2.53, 8.99], [6.25, 0.96, 9.83], [2.71, 3.39, 10.61], [4.41, 1.81, 11.34], [6.3, 0.35, 12.26], [4.48, 1.25, 13.58], [2.77, 3.04, 13.87], [6.47, 0.6, 14.76], [4.53, 2.31, 15.69], [4.53, -0.11, 16.31], [6.26, 1.48, 17.27], [4.49, 3.1, 18.12], [4.49, 0.7, 18.87], [2.69, 2.33, 19.7], [4.48, 3.95, 20.52], [4.47, 1.54, 21.27], [2.68, 3.19, 22.11], [0.89, 7.23, 2.57], [2.68, 5.6, 3.42], [2.68, 8.04, 4.17], [0.89, 6.46, 5.0], [2.67, 4.87, 5.81], [2.67, 7.29, 6.59], [4.46, 5.7, 7.39], [2.65, 4.12, 8.21], [2.66, 6.55, 8.97], [4.46, 4.94, 9.77], [0.88, 7.38, 10.7], [2.68, 5.82, 11.26], [4.46, 4.2, 12.3], [2.77, 5.58, 13.53], [0.63, 6.77, 13.52], [4.51, 4.66, 14.91], [2.7, 6.29, 15.79], [2.75, 3.86, 16.52], [4.48, 5.51, 17.33], [2.67, 7.11, 18.14], [2.68, 4.71, 18.9], [0.87, 6.32, 19.69], [2.68, 7.94, 20.52], [2.68, 5.54, 21.27], [0.89, 7.18, 22.11], [6.26, 3.23, 2.57], [8.04, 1.61, 3.42], [8.05, 4.04, 4.18], [6.26, 2.46, 5.0], [8.04, 0.87, 5.82], [8.05, 3.28, 6.62], [9.82, 1.7, 7.44], [8.03, 0.12, 8.23], [8.06, 2.55, 9.05], [9.81, 0.95, 9.88], [6.22, 3.36, 10.68], [8.02, 1.82, 11.41], [9.75, 0.16, 12.39], [6.3, 2.98, 13.73], [9.63, 0.56, 14.87], [7.98, 2.28, 15.71], [8.01, -0.16, 16.52], [9.78, 1.5, 17.28], [8.04, 3.12, 18.1], [8.02, 0.71, 18.9], [6.26, 2.33, 19.7], [8.04, 3.94, 20.52], [8.04, 1.53, 21.28], [6.26, 3.19, 22.12], [4.47, 7.22, 2.57], [6.26, 5.61, 3.42], [6.26, 8.04, 4.18], [4.47, 6.46, 4.99], [6.26, 4.87, 5.82], [6.26, 7.29, 6.59], [8.06, 5.69, 7.42], [6.27, 4.12, 8.23], [6.27, 6.55, 8.95], [8.08, 4.95, 9.85], [4.44, 7.38, 10.66], [6.21, 5.81, 11.21], [7.89, 4.33, 12.27], [6.17, 5.64, 13.49], [4.42, 7.28, 13.98], [7.89, 4.62, 14.89], [6.23, 6.37, 15.74], [6.24, 3.9, 16.51], [8.05, 5.51, 17.25], [6.28, 7.12, 18.1], [6.27, 4.73, 18.9], [4.48, 6.34, 19.71], [6.27, 7.94, 20.51], [6.26, 5.54, 21.28], [4.47, 7.19, 22.11], [8.05, 7.23, 2.57], [9.83, 5.6, 3.42], [9.83, 8.04, 4.18], [8.05, 6.46, 5.0], [9.83, 4.86, 5.82], [9.84, 7.28, 6.61], [11.6, 5.7, 7.43], [9.84, 4.1, 8.26], [9.84, 6.54, 9.06], [11.58, 4.92, 9.87], [8.06, 7.36, 10.74], [9.87, 5.86, 11.52], [11.82, 4.2, 12.32], [9.87, 4.65, 13.62], [8.4, 6.77, 13.54], [11.79, 4.59, 14.93], [9.87, 6.23, 15.58], [9.8, 3.88, 16.39], [11.6, 5.46, 17.29], [9.81, 7.08, 18.06], [9.82, 4.7, 18.87], [8.05, 6.33, 19.7], [9.83, 7.93, 20.51], [9.83, 5.53, 21.28], [8.05, 7.19, 22.12], [0.99, 1.76, 11.37]]}, "run_times": ["search for forms and paths on the learned potential PET-MAD, 25 runs (107 to 181 atoms): 2 to 1,146 s each on 8 vCPUs (AMD EPYC, Intel Xeon).", "search for forms and paths on the learned potential PET-MAD, 3 runs (179 to 181 atoms): 34 to 4,505 s each on 16 vCPUs (AMD EPYC, Intel Xeon).", "force constants on the learned potential PET-MAD, from which DFT's optimiser starts, 21 runs (179 to 181 atoms): 51 to 287 s each on 8 vCPUs (AMD EPYC, Intel Xeon).", "r²SCAN relaxations of forms, paths and saddles in the DFT code, 29 runs (179 to 181 atoms): 9 to 98 s each on one H100.", "r²SCAN single point, with a search for lower electronic states, in the DFT code, 30 runs (107 to 181 atoms): 32 to 77 s each on one H100.", "PBEsol stresses of the perfect crystal, for its lattice, in the DFT code (1 atoms): 4 s on 16 vCPUs (AMD EPYC).", "PBEsol single point, with a search for lower electronic states, in the DFT code, 11 runs (179 to 181 atoms): 28 to 38 s each on one H100.", "RPBE stresses of the perfect crystal, for its lattice, in the DFT code (1 atoms): 5 s on 16 vCPUs (AMD EPYC).", "RPBE single point, with a search for lower electronic states, in the DFT code, 11 runs (179 to 181 atoms): 29 to 42 s each on one H100.", "r²SCAN single point, with a search for lower electronic states, in the DFT code, 2 runs (108 to 180 atoms): 371 to 819 s each on 16 vCPUs (AMD EPYC).", "PBEsol single point, with a search for lower electronic states, in the DFT code (180 atoms): 609 s on 16 vCPUs (AMD EPYC).", "RPBE single point, with a search for lower electronic states, in the DFT code (180 atoms): 500 s on 16 vCPUs (AMD EPYC).", "r²SCAN relaxations of forms, paths and saddles in the DFT code, 10 runs (107 to 108 atoms): 175 to 416 s each on 8 vCPUs (AMD EPYC 9755).", "PBEsol single point, with a search for lower electronic states, in the DFT code, 5 runs (107 to 108 atoms): 311 to 696 s each on 8 vCPUs (AMD EPYC, AMD EPYC 9755).", "RPBE single point, with a search for lower electronic states, in the DFT code, 5 runs (107 to 108 atoms): 339 to 701 s each on 8 vCPUs (AMD EPYC, AMD EPYC 9755)."]}